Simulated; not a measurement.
{"material": "amorphous SiO₂/largely crystalline HfO₂ with an oxide layer of 75% W and 25% Lu", "family": "dipole layers between amorphous silica and largely crystalline hafnia", "design": {"dopant": "Lu", "codopant": "W", "share": 75}, "added_cations_1e14_per_cm2": {"Lu": 1.81, "W": 5.44}, "method": "Learned potentials made this structure. NEP89 quenched the two films, and PET-MAD relaxed them, and then, with every mass set to 25 u, melted the middle of the stack at 5000 K, held it at 3200 K for 4.5 ps, cooled it to 1400 K in 9 ps and then to 100 K, and relaxed it. r²SCAN at 500 eV (PAW, Γ point, dipole correction) then relaxed it for up to 12 steps, towards 0.12 eV/Å. Atoms tagged 0 stayed where the potentials put them, and those tagged 2 moved as one body. The undoped stacks' and crystalline oxides' values were calculated beforehand in the DFT code, with the same PAW files. A threshold shift is the vacuum step of a blank, which is the same stack with a layer of HfO₂, less this stack's.", "check_against_measurements": "This method missed its check: for six elements, differences between mean shifts were 0.32 V off, where 0.25 was allowed and predicting no change gives 0.44. That supports a large change's direction, and not its size. The other quantities are unchecked. No measured shift was compared for Lu. No measured shift was compared for W.", "limits": "There is no silicon channel, gate metal or fixed charge, and the layer was put at the interface by hand. The potentials have no explicit long-range electrostatics. PET-MAD's energies favour large dipoles more than r²SCAN's do, so it probably exaggerates differences between layers. The slab's free faces can set its gap. The melt's height is fixed by an assumed volume for each oxide, which the added thickness mostly repeats.", "note": "This is one small glass. Its step scatters from glass to glass by 0.6 to 1.2 V, depending on the layer, so only the mean of many is a prediction. A state's shares are as the DFT code divides it among the atoms, and another division would give other shares.", "zero_of_the_shifts": "The blank only adds HfO₂ to HfO₂, which should shift nothing, yet its vacuum step lies 0.26 ± 0.05 V from that of the stack with no layer, for an unknown cause. So the zero of these shifts is unsure by about that much, and those from the blank were mostly more negative than the measured ones. This layer's mean shift is negative from the blank and positive from the stack with no layer, so the calculation doesn't show which way it moves a threshold.", "threshold_shift_of_all_cells_V": {"mean": -0.038, "standard_error": 0.074, "cells": 126, "mean_from_the_stack_with_no_layer": 0.243}, "r2SCAN": {"vacuum_step_hafnia_less_silica_eV": -2.539, "slab_gap_eV": 2.098, "highest_filled_state_shares": {"O": 0.95, "Si": 0.04, "Hf": 0.0, "W": 0.0, "Lu": 0.01}, "lowest_empty_state_shares": {"O": 0.41, "Si": 0.0, "Hf": 0.02, "W": 0.57, "Lu": 0.0}, "threshold_shift_V": 1.173, "largest_force_left_eV_per_angstrom": 0.075, "dopants": {"Lu": {"effective_coordination_number": 4.82, "oxygen_bond_angstrom": 2.184, "share_of_its_oxygens_on_Si": 0.73, "share_of_its_oxygens_on_Hf": 0.09}, "W": {"effective_coordination_number": 4.34, "oxygen_bond_angstrom": 1.835, "share_of_its_oxygens_on_Si": 0.04, "share_of_its_oxygens_on_Hf": 0.6}}, "Si_O_Si_bridges": 45, "oxygens_on_one_Si": 7, "O_O_bonds": 0}, "structure_from_the_learned_potentials": {"cell_angstrom": [10.5, 10.5, 30.0], "elements": "O O O O O Si Si O Si Si Si Si O O O O O O Si O O O Si O Si Si O Si Si O O O O O O Si O O O O Si O O O O Si Si Si O O O Si Si Si O O O O O O O Si O O O Si O O Si Si O O Hf O O O Hf Hf O O O O Hf O O Hf O O Hf O Hf O O O Hf O O O O O Hf Hf O O O O O O O Hf O O O O O O O Hf Hf Hf Hf O O O O O Hf O O Hf Hf O O Hf Hf O O Hf Hf O Hf Hf O O O W O O O O O O O O O O W O O W Lu O O Lu O O O W W O O O W", "tags": "00011101110100101100001110110011101000110001010010101100001001111000111112211211212111211122221112222112222221121112112221112222221211211211122111111111111111111111111111111", "positions_angstrom": [[0.65, 7.372, 8.469], [7.923, 1.244, 8.698], [8.606, 9.774, 5.684], [0.319, 4.076, 12.021], [0.405, 9.413, 10.291], [7.704, 6.752, 9.892], [7.054, 9.508, 6.127], [6.317, 7.136, 10.663], [7.902, 2.839, 9.028], [5.423, 6.048, 11.488], [3.577, 5.791, 7.06], [3.355, 1.212, 11.954], [9.646, 9.429, 7.992], [1.666, 3.479, 5.132], [8.902, 7.834, 9.976], [0.365, 2.667, 7.231], [2.984, 4.765, 13.442], [5.757, 1.916, 14.63], [6.63, 6.561, 6.862], [2.725, 1.775, 6.754], [2.504, 6.864, 6.46], [7.392, 6.573, 8.307], [1.235, 2.967, 11.351], [0.484, 1.648, 10.763], [7.796, 4.06, 11.501], [6.426, 0.661, 8.435], [5.785, 0.684, 9.928], [10.093, 4.311, 13.463], [10.016, 9.482, 6.424], [9.395, 3.806, 5.36], [8.701, 3.141, 10.384], [8.212, 5.429, 10.64], [4.285, 2.282, 11.174], [0.58, 0.2, 6.241], [6.33, 3.182, 9.495], [1.262, 1.297, 7.244], [8.175, 3.65, 7.673], [7.003, 2.709, 5.433], [6.395, 4.976, 12.266], [4.524, 5.146, 10.457], [0.353, 3.848, 6.084], [1.536, 0.612, 8.672], [5.041, 6.431, 7.151], [2.155, 3.693, 10.23], [3.737, 4.37, 6.314], [4.535, 0.881, 14.594], [5.783, 1.675, 5.743], [3.136, 2.977, 5.749], [0.196, 3.279, 14.514], [4.432, 2.27, 5.016], [2.189, 2.244, 12.54], [7.929, 3.869, 6.086], [2.936, 5.129, 10.088], [1.213, 0.304, 10.206], [6.676, 9.743, 7.7], [6.801, 7.912, 5.958], [5.627, 1.62, 7.377], [6.175, 0.134, 5.301], [4.427, 6.784, 12.517], [0.434, 5.36, 6.701], [0.163, 8.031, 6.007], [10.16, 8.47, 9.198], [2.614, 0.146, 11.003], [8.518, 4.015, 13.03], [4.208, 0.432, 13.047], [0.928, 6.899, 6.914], [2.892, 5.455, 8.491], [7.207, 5.324, 5.976], [5.795, 2.169, 10.674], [2.9, 6.218, 12.759], [2.278, 6.126, 11.21], [2.104, 7.246, 13.739], [10.316, 2.395, 19.604], [1.541, 0.13, 22.972], [10.285, 8.235, 24.982], [6.805, 6.591, 21.294], [6.857, 7.881, 19.438], [3.288, 1.546, 23.455], [1.87, 8.618, 19.28], [3.214, 1.517, 15.194], [6.79, 0.176, 24.926], [10.125, 8.695, 15.056], [10.286, 6.795, 23.458], [8.586, 9.056, 19.411], [9.54, 0.316, 16.968], [8.488, 5.207, 20.81], [5.037, 7.909, 23.168], [3.306, 9.269, 21.352], [1.664, 10.244, 20.909], [5.713, 6.083, 19.085], [5.038, 9.383, 24.556], [8.548, 5.381, 22.972], [3.287, 0.177, 24.928], [8.534, 7.907, 23.17], [3.309, 2.093, 19.281], [4.852, 8.703, 19.267], [10.141, 3.98, 20.859], [6.784, 8.235, 24.984], [5.037, 2.661, 23.164], [6.789, 5.426, 24.927], [5.038, 4.132, 24.555], [1.424, 5.225, 20.894], [5.131, 1.101, 19.27], [10.29, 5.426, 24.932], [3.288, 5.428, 24.93], [3.288, 8.237, 24.982], [8.549, 0.129, 22.972], [1.54, 5.38, 22.972], [10.29, 0.175, 24.93], [10.266, 7.838, 19.51], [6.742, 9.257, 20.972], [8.538, 2.658, 23.17], [3.261, 6.057, 21.21], [10.272, 1.283, 21.331], [3.29, 10.305, 17.68], [1.537, 7.908, 23.171], [8.602, 6.546, 19.32], [0.786, 7.024, 15.154], [3.286, 6.797, 23.457], [6.785, 6.796, 23.458], [1.538, 9.382, 24.557], [1.099, 5.954, 18.962], [6.861, 4.012, 21.065], [7.121, 5.776, 17.084], [5.042, 0.134, 22.971], [10.29, 2.985, 24.979], [8.538, 9.381, 24.557], [6.786, 2.987, 24.981], [1.54, 2.658, 23.168], [1.54, 4.131, 24.557], [8.537, 10.447, 20.867], [3.29, 2.986, 24.981], [10.4, 9.254, 20.991], [5.118, 5.263, 20.865], [6.787, 1.548, 23.456], [10.344, 6.533, 21.272], [8.485, 1.459, 19.446], [8.541, 4.132, 24.556], [4.961, 10.222, 20.867], [6.761, 1.28, 21.326], [6.621, 2.534, 19.706], [10.289, 1.545, 23.455], [5.039, 5.382, 22.97], [3.251, 1.305, 21.195], [5.718, 3.543, 17.851], [5.257, 5.163, 17.337], [0.001, 3.698, 17.813], [4.819, 7.698, 16.941], [7.599, 9.642, 15.329], [6.32, 7.349, 14.659], [6.778, 2.63, 11.907], [2.648, 3.044, 17.437], [8.096, 3.67, 15.863], [1.422, 1.109, 19.316], [3.526, 5.409, 17.925], [9.742, 5.881, 16.542], [3.25, 8.622, 17.987], [7.324, 8.446, 17.356], [2.227, 7.912, 16.684], [8.605, 4.714, 17.175], [6.546, 3.706, 14.161], [10.12, 8.169, 17.546], [4.943, 9.913, 15.273], [2.253, 3.27, 14.678], [8.217, 3.945, 18.916], [10.263, 5.839, 13.948], [4.585, 3.498, 20.107], [9.084, 9.256, 16.458], [1.696, 4.563, 17.753], [1.656, 5.18, 16.082], [5.172, 4.875, 15.581], [1.903, 3.642, 19.733], [6.081, 8.579, 15.802]]}, "structure_after_r2SCAN": {"cell_angstrom": [10.5, 10.5, 30.0], "elements": "O O O O O Si Si O Si Si Si Si O O O O O O Si O O O Si O Si Si O Si Si O O O O O O Si O O O O Si O O O O Si Si Si O O O Si Si Si O O O O O O O Si O O O Si O O Si Si O O Hf O O O Hf Hf O O O O Hf O O Hf O O Hf O Hf O O O Hf O O O O O Hf Hf O O O O O O O Hf O O O O O O O Hf Hf Hf Hf O O O O O Hf O O Hf Hf O O Hf Hf O O Hf Hf O Hf Hf O O O W O O O O O O O O O O W O O W Lu O O Lu O O O W W O O O W", "tags": "00011101110100101100001110110011101000110001010010101100001001111000111112211211212111211122221112222112222221121112112221112222221211211211122111111111111111111111111111111", "positions_angstrom": [[0.65, 7.372, 8.469], [7.923, 1.244, 8.698], [8.606, 9.774, 5.684], [0.345, 4.076, 11.983], [0.423, 9.403, 10.289], [7.716, 6.759, 9.88], [7.054, 9.508, 6.127], [6.333, 7.133, 10.664], [7.914, 2.837, 9.019], [5.433, 6.039, 11.461], [3.577, 5.791, 7.06], [3.371, 1.207, 11.947], [9.646, 9.429, 7.992], [1.666, 3.479, 5.132], [8.908, 7.842, 9.98], [0.365, 2.667, 7.231], [2.93, 4.804, 13.429], [5.833, 1.831, 14.646], [6.63, 6.561, 6.862], [2.725, 1.775, 6.754], [2.504, 6.864, 6.46], [7.392, 6.573, 8.307], [1.253, 2.953, 11.332], [0.493, 1.632, 10.775], [7.806, 4.063, 11.458], [6.426, 0.661, 8.435], [5.791, 0.682, 9.934], [10.1, 4.332, 13.404], [10.016, 9.482, 6.424], [9.395, 3.806, 5.36], [8.721, 3.137, 10.37], [8.226, 5.428, 10.615], [4.312, 2.289, 11.202], [0.58, 0.2, 6.241], [6.35, 3.185, 9.521], [1.262, 1.297, 7.244], [8.175, 3.65, 7.673], [7.003, 2.709, 5.433], [6.4, 4.953, 12.225], [4.538, 5.132, 10.44], [0.353, 3.848, 6.084], [1.536, 0.612, 8.672], [5.041, 6.431, 7.151], [2.194, 3.667, 10.226], [3.737, 4.37, 6.314], [4.561, 0.863, 14.579], [5.783, 1.675, 5.743], [3.136, 2.977, 5.749], [0.178, 3.314, 14.484], [4.432, 2.27, 5.016], [2.206, 2.241, 12.541], [7.929, 3.869, 6.086], [2.953, 5.112, 10.067], [1.223, 0.295, 10.2], [6.676, 9.743, 7.7], [6.801, 7.912, 5.958], [5.627, 1.62, 7.377], [6.175, 0.134, 5.301], [4.439, 6.769, 12.495], [0.434, 5.36, 6.701], [0.163, 8.031, 6.007], [10.164, 8.471, 9.193], [2.631, 0.15, 10.993], [8.535, 4.024, 12.983], [4.224, 0.426, 13.037], [0.928, 6.899, 6.914], [2.892, 5.455, 8.491], [7.207, 5.324, 5.976], [5.815, 2.155, 10.683], [2.901, 6.236, 12.701], [2.287, 6.129, 11.164], [2.106, 7.313, 13.629], [10.202, 2.486, 19.474], [1.442, 0.19, 22.839], [10.187, 8.295, 24.85], [6.739, 6.662, 21.166], [6.753, 7.94, 19.292], [3.19, 1.606, 23.323], [1.789, 8.693, 19.138], [3.27, 1.539, 15.191], [6.691, 0.237, 24.794], [10.127, 8.79, 14.89], [10.188, 6.855, 23.326], [8.48, 9.085, 19.336], [9.513, 0.486, 16.648], [8.389, 5.274, 20.675], [4.938, 7.97, 23.036], [3.217, 9.359, 21.181], [1.563, 10.336, 20.767], [5.605, 6.168, 19.002], [4.939, 9.443, 24.424], [8.45, 5.441, 22.84], [3.189, 0.237, 24.796], [8.436, 7.967, 23.038], [3.214, 2.2, 19.162], [4.771, 8.788, 19.079], [10.056, 4.062, 20.738], [6.685, 8.296, 24.852], [4.938, 2.721, 23.032], [6.69, 5.486, 24.795], [4.939, 4.192, 24.423], [1.321, 5.321, 20.768], [5.018, 1.19, 19.124], [10.192, 5.486, 24.8], [3.189, 5.488, 24.797], [3.19, 8.297, 24.85], [8.45, 0.19, 22.84], [1.441, 5.44, 22.84], [10.191, 0.235, 24.797], [10.171, 7.911, 19.363], [6.618, 9.323, 20.831], [8.439, 2.718, 23.037], [3.163, 6.14, 21.099], [10.175, 1.36, 21.199], [3.169, 10.318, 17.511], [1.438, 7.968, 23.039], [8.54, 6.572, 19.139], [0.769, 7.099, 14.998], [3.187, 6.857, 23.325], [6.686, 6.857, 23.326], [1.439, 9.442, 24.425], [1.013, 6.073, 18.853], [6.758, 4.079, 20.95], [7.036, 5.863, 17.004], [4.944, 0.194, 22.839], [10.191, 3.046, 24.847], [8.439, 9.441, 24.425], [6.687, 3.047, 24.849], [1.442, 2.718, 23.036], [1.441, 4.192, 24.424], [8.432, 10.51, 20.734], [3.191, 3.046, 24.849], [10.319, 9.334, 20.846], [5.018, 5.335, 20.739], [6.688, 1.608, 23.324], [10.23, 6.613, 21.152], [8.395, 1.508, 19.313], [8.442, 4.192, 24.424], [4.872, 10.318, 20.721], [6.651, 1.348, 21.188], [6.521, 2.632, 19.567], [10.19, 1.605, 23.323], [4.94, 5.442, 22.838], [3.147, 1.387, 21.071], [5.615, 3.696, 17.786], [5.178, 5.308, 17.171], [-0.103, 3.847, 17.728], [4.811, 7.557, 16.805], [7.533, 9.668, 15.174], [6.364, 7.34, 14.533], [6.805, 2.606, 11.912], [2.511, 3.117, 17.305], [8.082, 3.783, 15.81], [1.323, 1.21, 19.185], [3.424, 5.488, 17.823], [9.662, 6.036, 16.442], [3.163, 8.653, 17.872], [7.274, 8.526, 17.236], [2.194, 7.906, 16.553], [8.569, 4.845, 17.109], [6.577, 3.63, 14.078], [10.037, 8.389, 17.443], [4.892, 9.868, 15.251], [2.241, 3.265, 14.64], [8.134, 3.996, 18.831], [10.251, 5.875, 13.851], [4.475, 3.567, 20.023], [9.06, 9.396, 16.236], [1.637, 4.68, 17.638], [1.56, 5.268, 15.968], [5.117, 4.853, 15.459], [1.821, 3.748, 19.616], [6.061, 8.533, 15.699]]}, "run_times": ["melt and quench of 2 cells with the learned potential PET-MAD, 64 runs (173 atoms): 2,756 to 6,761 s each on 4 vCPUs (AMD EPYC, Intel Xeon).", "r²SCAN relaxation, 127 runs (173 atoms): 136 to 1,190 s each on 16 vCPUs (AMD EPYC, Intel Xeon).", "HSE06 single point, 4 runs (173 atoms): 491 to 932 s each on 16 vCPUs (AMD EPYC, Intel Xeon)."]}